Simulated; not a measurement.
{"formula": "Cr2AlC", "space_group": "P6_3/mmc", "property": "the elastic constants, and the bulk, shear and Young's moduli", "method": {"name": "small strains, starting from the crystal as relaxed in OFR2", "program": "VASP 6.6.1", "run_in": "OFR2", "as_run": ["VASP strained the relaxed crystal, in OFR2."], "in_general": "The cell is strained slightly along each independent direction, its atoms are relaxed, and the elastic constants are read from the stresses, in the ground state's own method and magnetic order. The moduli are Hill's means for a dense polycrystal at 0 K. They say how a perfect crystal gives at first, and nothing of when it yields or breaks. Our DFT code, VASP or ABINIT gives the forces and stresses, and our own scripts fit the constants to them. Outside our DFT code they also relax the atoms, and they correct VASP's stress for its cutoff."}, "notes": ["VASP strained the relaxed crystal, in OFR2."], "structure": {"cell": {"a": 2.837, "c": 12.716}, "sites": [["Cr", "4f", "1/3", "2/3", 0.5852], ["Al", "2c", "1/3", "2/3", 0.25], ["C", "2a", 0, 0, 0]], "relaxed_in": "OFR2", "starting_structure": "a calculated one from the Materials Project"}, "values": {"bulk_modulus_in_GPa": null, "shear_modulus_in_GPa": null, "Young's_modulus_in_GPa": null}, "notes_on_the_results": {"notes": ["Stiffness: no result. A strained cell's calculation didn't finish."]}, "run_times": {"this_calculation": ["The learned potential PET-OMat, finite-difference Hessian to precondition DFT's relaxation (16 atoms): 15 s on 4 vCPUs (AMD EPYC).", "VASP, OFR2 relaxation in a fixed cell for the elastic constants, unfinished (16 atoms, 1,200 k-points, spin-polarised): 5.0 h on 32 vCPUs (AMD EPYC).", "Together these used 160 vCPU-hours."]}}